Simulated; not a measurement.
{"formula": "BaMg5Sb4", "space_group": "P-3m1", "property": "infrared spectrum", "method": {"name": "r²SCAN+rVV10, from the harmonic vibrations at Γ and the Born charges, with the response to a field in r²SCAN", "program": "dft", "known_error": "In our tests of r²SCAN on 200 measured infrared and Raman lines of 41 crystals, half of the frequencies were within 1.6% and nine in ten within 7%, soft ones worst, but no intensity was compared with a measurement."}, "notes": ["By symmetry, the optical modes are 4A1g + 4Eg, seen in Raman spectra alone; and 5A2u + 5Eu, seen in infrared spectra alone.", "The lines are at their harmonic, transverse frequencies. Stability away from Γ wasn't calculated. Only some are described one by one, mostly the strongest. Intensities are areas, averaged over directions and for a mole of the formula as it's written. A relative one has the largest as 100, and is null where symmetry forbids the line. Brackets give the direction of the field that is absorbed. Only the main shares of the kinetic energy are given. A line with no motion named may still stretch bonds.", "The values leave out spin–orbit coupling.", "The remaining notes are on the crystal's structure and ground state.", "Without spin–orbit coupling, a narrow gap in r²SCAN+rVV10 of a compound of Sb, Te, Hg or Tl can be too wide as well as too narrow.", "With spin–orbit coupling a gap in r²SCAN+rVV10 is usually too narrow, so it needn't be nearer the real one than the gap without."], "structure": {"cell": {"a": 4.663, "c": 15.387}, "sites": [["Ba", "1a", 0, 0, 0], ["Mg", "1b", 0, 0, 0.5], ["Mg", "2d", "1/3", "2/3", 0.2043], ["Mg", "2d", "1/3", "2/3", 0.6673], ["Sb", "2d", "1/3", "2/3", 0.394], ["Sb", "2d", "1/3", "2/3", 0.8554]], "relaxed_in": "r²SCAN+rVV10", "starting_structure": "a calculated one, made by putting other elements into a structure from the Materials Project or the Crystallography Open Database and relaxing it with the learned potential PET-OMat"}, "values": {"infrared_active_lines": 10, "strongest_line_cm-1": 220, "its_intensity_km_per_mol": 1344, "total_intensity_km_per_mol": 3719, "highest_polar_longitudinal_frequency_cm-1": 258, "lines": [{"frequency_cm-1": 44, "symmetry": "Eg", "relative_intensity": null, "raman_active": true, "kinetic_energy": "Sb 85%, Mg 15%"}, {"frequency_cm-1": 89, "symmetry": "Eu (⊥ c)", "relative_intensity": 19, "raman_active": false, "kinetic_energy": "Ba 57%, Sb 32%"}, {"frequency_cm-1": 90, "symmetry": "A2u (∥ c)", "relative_intensity": 6, "raman_active": false, "kinetic_energy": "Sb 56%, Ba 43%"}, {"frequency_cm-1": 111, "symmetry": "Eu (⊥ c)", "relative_intensity": 58, "raman_active": false, "kinetic_energy": "Mg 78%, Sb 22%", "motion": "stretches Mg–Sb"}, {"frequency_cm-1": 125, "symmetry": "A2u (∥ c)", "relative_intensity": 30, "raman_active": false, "kinetic_energy": "Sb 60%, Ba 31%"}, {"frequency_cm-1": 175, "symmetry": "A2u (∥ c)", "relative_intensity": 34, "raman_active": false, "kinetic_energy": "Mg 85%", "motion": "stretches Mg–Sb"}, {"frequency_cm-1": 220, "symmetry": "Eu (⊥ c)", "relative_intensity": 100, "raman_active": false, "kinetic_energy": "Mg 85%", "motion": "stretches Mg–Sb"}, {"frequency_cm-1": 242, "symmetry": "Eu (⊥ c)", "relative_intensity": 11, "raman_active": false, "kinetic_energy": "Mg 89%", "motion": "stretches Mg–Sb"}, {"frequency_cm-1": 248, "symmetry": "A2u (∥ c)", "relative_intensity": 14, "raman_active": false, "kinetic_energy": "Mg 93%", "motion": "stretches Mg–Sb"}, {"frequency_cm-1": 257, "symmetry": "A1g", "relative_intensity": null, "raman_active": true, "kinetic_energy": "Mg 86%", "motion": "stretches Mg–Sb"}], "all_absorbing_lines_cm-1": [48, 89, 90, 111, 125, 175, 220, 227, 242, 248], "their_relative_intensities": [2, 19, 6, 58, 30, 34, 100, 3, 11, 14]}, "ground_state": {"method": "r²SCAN+rVV10", "program": "dft", "energy_above_hull_meV_per_atom": 12, "magnetic_order": "none"}, "notes_on_the_results": {"notes": ["The Born charges, as means over directions and each element's atoms, are 2.80 for Ba, 1.99 for Mg and −3.19 for Sb."]}, "run_times": {"this_property": ["r²SCAN+rVV10 finite-difference Γ-point phonons with their ground state (10 atoms, 72 k-points): 96 s on 16 vCPUs (AMD EPYC).", "r²SCAN DFPT permittivity and Born charges with their ground state (10 atoms, 72 k-points, 400-point k-mesh for the field's response in a reduced basis): 3.2 min on 16 vCPUs (Intel Xeon).", "Together these used 78 vCPU-minutes."]}}